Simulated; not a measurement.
{"formula": "Cd2ZnSe2S", "space_group": "Cmc2_1", "property": "point defect", "of": {"defect": "Li on Cd's site"}, "method": {"name": "HSE06 supercell at one k-point, with the atoms held where r²SCAN+rVV10 left them after a search in PBEsol, and corrected for its size", "program": "VASP 6.6.1, with our DFT code for the band gap and the permittivities, and pydefect 0.10.1 for the correction", "known_error": "Only two deep acceptors' levels were checked, which were 0.06 and 0.13 eV deeper than measured; it binds localised holes less deeply than our study in r²SCAN, by up to 2 eV in the widest gaps."}, "notes": ["Charges from +1 to −1 were calculated, in a supercell of 48 atoms whose images lie 9.8 Å apart. There, at one mean-value k-point, away from Γ, VASP relaxed ten defect structures with PBEsol, and then, with r²SCAN+rVV10, the best at each charge that the defect held. A relaxation stops, often at its first step in the second functional, once it is predicted to gain under 4 meV more in the first or 8 meV in the second, and that gain is counted. One that runs out of steps may have up to 50 meV left. The size correction (after Kumagai and Oba) uses a static permittivity of 9.2 to 9.8 by axis.", "Only the nearest neighbours are listed, so longer bonds may be left out.", "A shallow level's depth isn't the hybrid's own, since the model takes its mass and permittivity from the study in r²SCAN.", "The remaining notes are on the crystal's structure and ground state.", "The gap in r²SCAN+rVV10 is typically 20 to 30% too narrow, by our tests."], "values": {"host_band_gap_eV": 2.03, "stable_charges": [0, -1], "further_charges_may_be_stable": true, "transition_levels": [{"charges": "0/-1", "above_valence_band_eV": 0.09, "below_conduction_band_eV": 1.93, "kind": "shallow acceptor"}]}, "structure": {"cell": {"a": 12.505, "b": 7.166, "c": 6.708}, "sites": [["Cd", "8b", 0.1588, 0.1754, 0], ["Zn", "4a", 0, 0.3515, 0.4833], ["Se", "8b", 0.1557, 0.1793, 0.6059], ["S", "4a", 0, 0.3563, 0.1348]], "relaxed_in": "r²SCAN+rVV10", "starting_structure": "a calculated one from the Alexandria database"}, "ground_state": {"method": "r²SCAN+rVV10", "program": "our DFT code", "energy_above_hull_meV_per_atom": 22, "magnetic_order": "none"}, "notes_on_the_results": {"notes": ["VASP then ran HSE06 on two of the defect's structures and on the perfect cell, with the atoms held. Those are the states that were stable in r²SCAN or might become so, and the hybrid hasn't tested any other charge. The valence-band top is the perfect cell's highest level, moved by r²SCAN's step from its k-point to the true top, and the gap of 2.0 eV is HSE06's by our DFT code.", "As the Fermi level rises through the gap, the defect's charge goes from 0 to −1. (0/−1) is shallow: no deeper state of its hole was found, and a hydrogen-like model with a calculated band mass of 0.6 free-electron masses binds it by roughly 0.092 eV. No positive state was found to be stable in the gap (but no starting structure put a second hole into the first one's distortion).", "Counting from the valence-band top, the study from r²SCAN+rVV10's energies, in the same gap, has (0/−1) at 0.16 eV. That study's energy at a charge of 0 isn't plain r²SCAN's, whose self-interaction tends to spread a carrier. The trapped hole's energy is taken from its orbital, as calculated in the same structure without that carrier.", "At a charge of −1, it has 1 S at 2.42 Å and 3 Se at 2.55 Å, where Cd had 1 S at 2.54 Å and 3 Se at 2.64 Å."]}, "run_times": {"this_property": ["Our DFT code, r²SCAN single point, 2 runs (12 atoms): 9 s (36 k-points) and 20 s (128 k-points) on 4 vCPUs (AMD EPYC).", "Our DFT code, r²SCAN single point with band energies, 3 runs (12 atoms, 36 k-points): from 10 s (bands at 4 k-points) to 27 s (bands at 57 k-points) on 4 vCPUs (AMD EPYC), summing to 47 s.", "Our DFT code, HSE06 single point (12 atoms, 36 k-points): 69 s on 16 vCPUs (AMD EPYC).", "Our DFT code, r²SCAN single point with band energies (12 atoms, 64 k-points, bands at 4 k-points): 20 s on 4 vCPUs (AMD EPYC).", "Our DFT code, r²SCAN DFPT Γ-point phonons, permittivity and Born charges with their ground state (12 atoms, 72 k-points, 6×6×6 k-mesh for the density and further k-points of its own for the field's response): 2.7 min on 16 vCPUs (AMD EPYC).", "pydefect, finite-size charge corrections, 16 runs: 2 to 3 s each on 4 vCPUs, summing to 35 s.", "Its runs, timed or not, include those on the perfect crystal, and the semilocal search for the defect's structures."]}}